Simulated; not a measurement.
{"material": "amorphous Al₇₆Hf₁₅Si₉ oxide", "nominal_atomic_percent": {"Al": 29.01, "Hf": 5.73, "O": 61.83, "Si": 3.44}, "how_its_cells_were_made": "The learned potential PET-MAD-S 1.6 cooled 6 melts of about 99 atoms (starting temperature 3000 to 3500 K) at 67 to 78 K/ps, with its pressure corrected to DFT's, to 45% of their starting temperature, and then to 300 K in a few ps. VASP, in r²SCAN+rVV10 without spin, then relaxed each glass's atoms and volume at 0 K. Springs kept the hot anions from pairing. So fast a quench leaves more disorder than a real glass has, and the composition may really crystallise or unmix.", "cell": "Number 3 of 6. One cell's values scatter about the glass's.", "atoms_in_the_cell": {"Al": 28, "Hf": 6, "O": 60, "Si": 3}, "structure": {"method": "A learned potential's quench, last relaxed in r²SCAN+rVV10 by our DFT code.", "cubic_cell_side_angstrom": 10.216, "positions_angstrom": {"Al": [[5.25, 1.83, 6.35], [4.07, 0.12, 7.79], [9.43, 7.69, 2.25], [7.24, 8.28, 0.41], [3.33, 6.97, 3.6], [5.51, 1.49, 3.01], [6.99, 9.11, 3.46], [4.4, 2.46, 10.17], [1.73, 4.48, 0.56], [0.34, 5.69, 8.71], [1.36, 3.17, 8.08], [9.95, 2.43, 0.94], [9.94, 8.28, 9.6], [3.49, 4.71, 7.9], [0.39, 7.26, 4.98], [8.85, 0.99, 5.38], [2.13, 7.51, 0.8], [6.8, 3.38, 5.07], [7.66, 6.58, 8.0], [4.96, 7.85, 9.35], [8.8, 5.33, 1.18], [4.96, 7.36, 6.43], [2.34, 7.71, 7.67], [8.43, 0.65, 2.1], [1.79, 0.7, 9.8], [8.7, 3.61, 7.2], [6.39, 3.49, 8.44], [6.88, 3.27, 1.43]], "Hf": [[0.95, 4.68, 3.38], [2.07, 2.2, 5.31], [1.31, 10.07, 2.98], [7.54, 0.63, 8.95], [4.29, 9.63, 1.39], [0.58, 9.98, 7.02]], "O": [[1.43, 7.16, 9.12], [9.18, 6.35, 5.49], [4.56, 1.37, 1.46], [10.19, 5.07, 0.06], [8.04, 0.15, 4.11], [8.37, 2.72, 5.64], [0.56, 9.83, 9.07], [5.88, 9.54, 10.14], [2.54, 9.44, 7.59], [8.61, 3.59, 1.37], [6.7, 5.12, 1.2], [3.69, 1.16, 6.34], [8.5, 7.04, 0.82], [2.97, 3.86, 3.73], [1.14, 1.68, 7.18], [9.6, 5.9, 2.73], [4.62, 3.72, 8.77], [2.91, 8.3, 2.47], [9.33, 6.96, 8.37], [0.02, 4.28, 7.61], [5.42, 3.37, 2.69], [0.49, 8.26, 1.06], [8.77, 0.19, 7.02], [3.46, 1.15, 9.23], [0.42, 0.58, 5.08], [5.84, 1.92, 4.7], [7.96, 2.46, 8.25], [8.04, 9.13, 1.95], [0.96, 3.47, 1.81], [7.13, 1.76, 2.36], [3.63, 6.42, 7.35], [3.46, 3.7, 1.0], [3.43, 8.45, 10.1], [10.12, 1.12, 2.33], [2.64, 3.65, 6.79], [7.07, 4.98, 4.53], [0.97, 2.32, 9.74], [1.8, 6.35, 4.32], [8.67, 1.21, 0.35], [5.46, 9.88, 3.11], [6.61, 7.23, 9.19], [5.78, 0.89, 7.75], [8.36, 9.09, 9.46], [4.51, 6.2, 10.13], [4.4, 7.48, 4.84], [6.74, 6.88, 6.42], [2.23, 0.19, 1.2], [2.04, 5.91, 1.56], [2.07, 4.64, 9.0], [4.42, 5.72, 2.57], [0.1, 8.42, 3.67], [0.57, 3.4, 4.75], [7.41, 7.53, 3.93], [2.66, 0.96, 3.82], [5.83, 7.68, 1.55], [4.86, 8.61, 7.69], [6.23, 2.62, 10.09], [7.58, 4.83, 7.98], [5.91, 3.44, 6.63], [1.0, 7.96, 6.46]], "Si": [[7.63, 6.39, 5.02], [3.98, 4.09, 2.51], [5.42, 6.14, 1.23]]}}, "density": {"method": "The volume that VASP's r²SCAN+rVV10 gave after the learned potential's quench.", "known_error": "It was 4% from the measured density (root mean square) in 45 oxide glasses and dense films.", "g_per_cm3": 4.47}, "thermal_conductivity": {"method": "Calculated by the harmonic theory of Allen and Feldman, in r²SCAN+rVV10 without spin, by our plane-wave PAW DFT code. That relaxed the cell's atoms again at its volume, to 0.003 eV/Å, and found its force constants by perturbation theory, at 500 eV and Γ. They were interpolated to 4×4×4 wavevectors, with the long-ranged forces of the Born charges. A mode's diffusivity sums its couplings to the others by the heat flux, and we gave that sum's delta function a Gaussian's standard deviation of 1.5 meV, which is four spacings of the lower half of the modes. The modes have Bose–Einstein statistics, and the structure is frozen at every temperature. Anharmonicity, the long free paths of sound waves, any electrons' heat and a film's interfaces are left out.", "known_error": "It usually reads low, and it failed its check on films. For about 55 bulk oxide glasses at room temperature, it gave a median 0.8 of the measured value, and 0.65 to 1.1 for eight in ten. About a quarter of those were measured as diffusivities, which we multiplied by our own heat capacities. For 19 oxide and nitride films the median was 0.8 too, but that range was 0.5 to 1.6, and it predicted the changes between one laboratory's films no better than assuming none. In–Zn and In–Ga–Zn oxides read 0.45 to 0.75, and no oxide of Hf or Zr could be checked. Other temperatures are nearly unchecked, and the cold values can be much lower still, as Si₃N₄'s was at 100 K.", "at_300_k_w_per_m_k": 1.21, "along_x_y_and_z_at_300_k_w_per_m_k": [1.27, 1.3, 1.06], "by_temperature_w_per_m_k": {"100 K": 0.449, "150 K": 0.715, "200 K": 0.928, "250 K": 1.09, "300 K": 1.21, "400 K": 1.36, "500 K": 1.45, "600 K": 1.5}}, "dielectric_response": {"method": "Perturbation theory in r²SCAN+rVV10 by our DFT code, on a shifted 2×2×2 mesh, with the ions' part from the harmonic modes at Γ. One soft mode can dominate that part in a cell.", "known_error": "These weren't themselves checked against measurements. In 356 oxide cells both constants were a median 2% above those of a method in VASP, whose static constant erred by about 25% against measured oxides. That one was 1.6 to 1.8 times too high for five of nine films with much La or Zr, and only 0.4 to 0.6 of the four highest measured constants, those of Nb₂O₅, SrTa₂O₆, LaLuO₃ and a bismuth borate.", "electronic_dielectric_constant": 3.1, "static_dielectric_constant": 11.0, "mean_born_charges_e": {"Al": 2.86, "Hf": 4.56, "O": -1.95, "Si": 3.26}}, "run_times": ["r²SCAN+rVV10 relaxation, perturbation theory with a field and Allen–Feldman sums in our DFT code (97 atoms): 373 s on 16 vCPUs (AMD EPYC)."]}